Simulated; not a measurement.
{"formula": "Hf2TaAl", "space_group": "P4/mmm", "property": "plasma frequency and Fermi velocity", "method": {"name": "r²SCAN", "program": "The DFT code and BoltzTraP2 26.3.1", "known_error": "In our tests on 28 metals, its plasma frequencies missed the measured ones by 13% in the median and were mostly too high, most of all in the magnets Fe and FeSn, at 1.7 and 2.6 times the measured."}, "notes": ["BoltzTraP2 interpolated the bands from 243 irreducible k-points. The sums over the Fermi surface are at 300 K, without spin–orbit coupling. The plasma frequency is Drude's, unscreened. All electrons are taken to have one mean free path λ, which isn't calculated. Correlations that make electrons heavier are left out."], "structure": {"cell": {"a": 3.455, "c": 6.518}, "sites": [["Hf", "2g", 0, 0, 0.2474], ["Ta", "1c", 0.5, 0.5, 0], ["Al", "1d", 0.5, 0.5, 0.5]], "relaxed_in": "r²SCAN", "starting_structure": "a calculated one from the Alexandria database"}, "values": {"plasma_frequency_eV": 4.46, "rms_fermi_velocity_1e5_m_per_s": 4.09, "resistivity_times_mean_free_path_1e-16_ohm_m2": 10.7, "lowest_plasma_frequency_eV": 2.89, "highest_plasma_frequency_eV": 5.07, "resistivity_times_mean_free_path_along_best_axis_1e-16_ohm_m2": 8.51, "resistivity_times_mean_free_path_along_worst_axis_1e-16_ohm_m2": 21.8}, "ground_state": {"method": "r²SCAN", "program": "dft", "energy_above_hull_meV_per_atom": 85, "magnetic_order": "none"}, "notes_on_the_results": {"notes": ["The plasma frequency is 5.07 eV in the ab plane and 2.89 along c, with a root mean square of 4.46. On their own k-mesh, these sums have 0.89 states per eV and atom at the Fermi level.", "The resistivity times λ is 8.51 × 10⁻¹⁶ Ω m² in the ab plane and 21.8 along c, with a harmonic mean of 10.7."]}, "run_times": {"this_property": ["r²SCAN single point with band energies, 3 runs (4 atoms, 576 k-points): from 8 s (bands at 243 k-points) to 14 s (bands at 320 k-points) on 4 vCPUs (AMD EPYC), summing to 31 s.", "BoltzTraP2, band interpolation and Boltzmann transport, 2 runs (4 atoms, 5 bands): 4 s (105 irreducible k-points) and 4 s (243 irreducible k-points) on 4 vCPUs (AMD EPYC).", "Together these used 2.6 vCPU-minutes."]}}